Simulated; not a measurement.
{"formula": "LaRuPd2Al4", "space_group": "R-3m", "property": "optical response and colour of a metal", "method": {"name": "r²SCAN", "program": "dft", "known_error": "In our tests on 21 metals, its reflectance near 633 nm missed the measured one by 4 percentage points in the median, but by 19 to 28 in copper, TiN and AuAl₂, and in an earlier test by 38 in VN."}, "notes": ["The spectrum is that of independent particles, without local fields or spin–orbit coupling. The free electrons' damping isn't calculated, but taken as 0.1 eV. The transitions between bands are smeared by 0.1 eV, and their lifetimes, which would smooth peaks and dips, are left out.", "A reflectance is a flat surface's at normal incidence, and the colour is that of its mirror reflection in daylight. They and ε are means over polarisations. The film is free-standing and has that mean ε, and the sunlight is AM1.5G. The sphere is far smaller than the wavelength, and a value for a range is a mean over photon energy. The dip is the lowest clear local minimum from 390 to 750 nm, and its place is only rough.", "r²SCAN misplaces the f levels of La, so the transitions from or to them are unreliable.", "The lowest plasmon is taken as the first energy at which ε₁ rises through zero with an ε₂ under 2, or under 5 if that zero is sharp. The strongest peak of energy loss can lie far higher. Over 8 eV ε₁ often grazes zero, so the plasmon can be many eV wide, and another zero could have counted. Its energy hasn't been tested against measurement."], "values": {"unscreened_plasma_energy_of_free_electrons_eV": 4.03, "least_unscreened_plasma_energy_over_polarisations_eV": 2.37, "polarisation_of_plasmon_and_onset": "across c", "lowest_plasmon_eV": 15.45, "interband_onset_eV": null, "reflectance_percent": {"450 nm": 42, "550 nm": 51, "633 nm": 48, "650 nm": 48}, "permittivity_at_633_nm": {"ε1": 1.6, "ε2": 15}, "dip_in_reflectance": {"wavelength_nm": 670, "reflectance_percent": 48}, "interband_ε2": {"0.5 eV": 25, "0.75 eV": 27, "1 eV": 32, "1.25 eV": 21, "1.5 eV": 19, "2 eV": 15, "3 eV": 9.7, "5 eV": 8.2}, "colour_CIELAB": {"L*": 76, "a*": -6, "b*": 6, "C*": 8}, "sunlight_absorbed_by_an_opaque_piece_percent": 46, "daylight_through_a_10_nm_film_percent": 29, "width_of_hyperbolic_range_eV": 0.0, "absorption_of_a_small_sphere_in_water_um2_per_um3": {"400 to 700 nm": 20, "700 to 1350 nm": 6.6}, "mean_interband_ε2_from_800_to_2500_nm": 25}, "structure": {"cell": {"a": 4.229, "c": 27.716}, "sites": [["La", "3a", 0, 0, 0], ["Ru", "3b", 0, 0, 0.5], ["Pd", "6c", 0, 0, 0.2311], ["Al", "6c", 0, 0, 0.1363], ["Al", "6c", 0, 0, 0.4094]], "relaxed_in": "r²SCAN", "starting_structure": "a calculated one from the Alexandria database"}, "ground_state": {"method": "r²SCAN", "program": "dft", "energy_above_hull_meV_per_atom": 69, "magnetic_order": "none"}, "notes_on_the_results": {"notes": ["The free electrons' plasma energy is 4.03 eV (4.6 across c and 2.4 along c). The plasmon is given for light polarised across c, where the crystal conducts best. That polarisation's ε₁ first rises through zero at 3.74 eV, but with an ε₂ of 6.5 that is too damped to count as a plasmon. The lowest zero that is sharp, or has little loss, is the plasmon at 15.45 eV.", "Up to 8 eV, the mean ε₂ of the transitions between bands has local peaks of 39 at 0.9 eV and 8.4 at 4.9 eV. For light polarised across c, the ε₂ of the transitions between bands is already over 1 at 0.3 eV, the lowest energy that is looked at, so no onset is given. A clear window, in which it stays under 1 just above the plasmon, is looked for only where the plasmon lies under 5 eV.", "At 633 nm, by axis, ε is −1.0 + 16i across c and 6.9 + 13i along c. Depending on the polarisation, it reflects 51% across c and 41% along c, a contrast of 10 points.", "Between 0.5 and 5 eV, a small sphere of it in water absorbs with its most prominent peak at 3.72 eV, where its cross-section for each volume is 43 μm² per μm³ and ε is −0.11 + 6.6i for the polarisation that absorbs most. The sphere's plasmon needs ε₁ near −3.5 and a small ε₂.", "From 0.45 eV to 2.46 eV, ε₁ is negative for one polarisation and positive for another, and that is the widest of several such stretches. But to count as hyperbolic it has to be larger in size than ε₂ in both, and no such range is 0.05 eV wide. Within that stretch it comes nearest at 0.64 eV, where ε is −24 + 31i across c and 16 + 20i along c."]}, "run_times": {"this_property": ["r²SCAN single point with independent-particle optics (8 atoms, 400 k-points, 109 bands, k·p interpolation between the k-points): 52 s on 4 vCPUs (AMD EPYC)."]}}